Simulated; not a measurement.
{"formula": "VN", "space_group": "Fm-3m", "property": "magnetic ground state among collinear orders", "method": {"name": "r²SCAN", "program": "dft", "known_error": "On metals of V to Ni other than oxides and halides in our tests, it told rightly whether a magnet has a net moment or is an antiferromagnet in 82 of 96, made strong magnets' net moments 14% too large on average, and gave moments to 13 of 22 that have no magnetic order."}, "notes": ["The moments are spins alone, and a site's is that within a sphere whose radius is about 0.4 of its atom's shortest bond.", "A real form can lie above another if it is made at high pressure or temperature. DFT can also misrank two forms, as r²SCAN puts rutile above anatase, and hcp Co above bcc.", "r²SCAN can give a metal moments that are too large, or that the real one lacks, and can choose the wrong order."], "caution": "Some of these results are doubtful; see the notes after them.", "values": {"magnetic_order": "antiferromagnetic", "kind_of_order_is_decided_in_this_method": true, "net_moment_μB_per_formula_unit": 0.0, "site_moments_μB": {"V": [1.05, -1.05]}, "list_of_orders": [{"order": "spins opposed in half of the V–V pairs at 2.90 Å and all at 4.10 Å", "energy_meV_per_magnetic_atom": -114}, {"order": "the ground state's order (spins opposed in 2/3 of the V–V pairs at 2.90 Å and none at 4.10 Å)", "energy_meV_per_magnetic_atom": -110}, {"order": "spins opposed in 7/12 of the V–V pairs at 2.90 Å and half at 4.10 Å", "energy_meV_per_magnetic_atom": -109}, {"order": "spins opposed in 2/3 of the V–V pairs at 2.90 Å and 1/3 at 4.10 Å", "energy_meV_per_magnetic_atom": -99}, {"order": "parallel spins (0.3 μB on V)", "energy_meV_per_magnetic_atom": 0}]}, "structure": {"cell": {"a": 4.148}, "sites": [["V", "4a", 0, 0, 0], ["N", "4b", 0.5, 0.5, 0.5]], "relaxed_in": "r²SCAN", "starting_structure": "a measured one from the Crystallography Open Database"}, "ground_state": {"method": "r²SCAN", "program": "dft", "energy_above_hull_meV_per_atom": 132}, "notes_on_the_results": {"notes": ["By their coarse meshes of k-points, the list's energies can be several meV off.", "The crystal lies 132 meV per atom above another structure of this formula, one from the Materials Project in space group P-6m2.", "Spins are opposed in 2/3 of the V–V pairs at 2.93 Å and in none at 4.15 Å. The spins form alternating (100) layers, 2.1 Å apart. The pairs that N bridges at over 140° are V–N–V at 4.15 Å (180°), all parallel.", "This is the lowest state found from seven collinear starts. The list's distances and energies, per V, are from rougher runs with fewer k-points, on the structure relaxed from parallel spins. With the two compared states relaxed and with the full k-points, this state lies 141 meV per V below parallel spins. The order that is lowest in the list ends 2.9 meV per V above this one. The list leaves out the state without moments, which lies at +0.7.", "In its magnetic order, a distortion strains the crystal by up to 2.0%, which is averaged out in the structure that is given. Before that averaging, V has 6 N (4 at 2.05 and 2 at 2.12 Å)."]}}